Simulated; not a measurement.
{"formula": "AgCu(NH3)4(SCN)3", "space_group": "C2/m", "property": "band gap", "method": {"name": "HSE06, without phonons or spin–orbit coupling", "program": "dft", "known_error": "In our tests on 44 magnetic insulators of 3d metals, HSE06 missed the measured gap, mostly an edge of absorption, by 0.7 eV on average, and was usually too wide."}, "notes": ["HSE06's band edges were sought on its k-mesh, at points where the ground state's bands lie at or near their edges, and where its own levels pointed to a narrower gap. So a place that symmetry doesn't fix is usually taken from those bands, and is only rough.", "Excitations within a partly filled d shell can absorb light far below this gap.", "Coordinates of k are in the reciprocal axes of the conventional cell.", "The remaining notes are on the crystal's structure and ground state.", "r²SCAN+rVV10 can choose the wrong magnetic order, or give one to a crystal that really has none."], "caution": "The crystal's structure or ground state is in some doubt; see the notes after the results.", "values": {"band_gap_eV": 3.57, "gap_type": "indirect", "valence_top_at": "zone-boundary point k = (0, 1, 0)", "conduction_bottom_at": "near k = (0.22, 1, 0.19)", "least_direct_gap_eV": 3.62, "least_direct_gap_at": "zone-boundary point k = (0, 1, 0)", "sizes_of_the_largest_moments_within_atomic_spheres_μB": {"Cu": 0.71}}, "structure": {"cell": {"a": 11.422, "b": 20.814, "c": 5.38, "beta": 108.13}, "sites": [["Ag", "4g", 0, 0.0713, 0], ["Cu", "4g", 0, 0.3347, 0], ["C", "4i", 0.2736, 0, 0.2243], ["C", "8j", 0.237, 0.1572, 0.0304], ["N", "4i", 0.3589, 0, 0.1464], ["N", "8j", 0.0773, 0.405, 0.2577], ["N", "8j", 0.084, 0.266, 0.2582], ["N", "8j", 0.1782, 0.3282, 0.7891], ["H", "8j", 0.0098, 0.4373, 0.2574], ["H", "8j", 0.0267, 0.2279, 0.251], ["H", "8j", 0.1124, 0.2824, 0.4467], ["H", "8j", 0.1177, 0.3891, 0.4441], ["H", "8j", 0.1421, 0.4296, 0.2019], ["H", "8j", 0.16, 0.2484, 0.2207], ["S", "4i", 0.1591, 0, 0.3484], ["S", "8j", 0.124, 0.1379, 0.7693]], "relaxed_in": "r²SCAN+rVV10", "starting_structure": "a measured one from the Crystallography Open Database"}, "ground_state": {"method": "r²SCAN+rVV10", "program": "dft", "energy_above_hull_meV_per_atom": 93, "band_gap_eV": 1.86, "magnetic_order": "antiferromagnetic", "kind_of_order_is_decided_in_this_method": false}, "notes_on_the_results": {"notes": ["The remaining notes are on the crystal's structure and ground state.", "Its volume ends 6% smaller than in the measured structure from which it began. The calculation leaves out thermal and zero-point expansion.", "The magnetic order is undecided, since the lowest states are too close to rank with confidence.", "The gap depends on the order: in r²SCAN+rVV10 and on the same k-points, another state, with a net moment of 1.0 μB per formula unit, has a gap that is 0.10 eV narrower."]}, "run_times": {"this_property": ["HSE06 single point with band energies (54 atoms, 12 k-points, bands at 7 k-points, spin-polarised): 1.8 min on 32 vCPUs (Intel Xeon)."]}}